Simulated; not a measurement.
{"material": "amorphous Si₂Y₂O₇ on monolayer WSe₂", "family": "amorphous insulators on monolayer channels", "design": {"channel": "WSe2", "host": "Y", "guest": "Si", "share": 0.5, "nitrogen": 0}, "what": "one periodic stack of amorphous Si₂Y₂O₇ and monolayer WSe₂, with two interfaces", "formula": "W12Y24H8O88Se24Si24", "method": "A stack is periodic, with one perfect trigonal prismatic sheet of 12 formula units between the two faces of a film of the insulator. The film was melted and quenched alone by the learned potential PET-MAD, with every mass set to 25 u, and four hydrogens on each face, which extra anions balance (two H₂O in an oxide). Restraints kept it within 21 Å, the anions apart, and each hydrogen on an anion near its face. That potential, with D3's dispersion, laid the sheet on the film and set the stack's height. Then r²SCAN+rVV10 relaxed its atoms for up to about eight steps at Γ, and r²SCAN at one other k-point lined up the sheet and the film's middle by the potentials at their atoms. The insulator's edges are medians over 6 cells of the glass alone, which PET-MAD quenched and r²SCAN relaxed. They are from PBE0 with 1/ε∞ of exact exchange, in one snapshot of PET-MAD's zero-point and 300 K vibrations. The sheet is cut from the 2H crystal, as r²SCAN+rVV10 relaxes that. Its edges are the free sheet's in HSE06, each moved as spin–orbit coupling moves r²SCAN's. The code is our DFT code, but for the crystal, the spin–orbit shifts and the glass's ε∞, which are VASP's.", "check_against_measurements": {"summary": "This method failed its check, against 20 barriers for holes by photoemission on MoS₂ and WS₂ of one or more layers. A change of insulator was 1.31 eV off (root mean square), where 0.5 was allowed and predicting no change gives 1.28. The values were 1.0 eV off, and the worst, one each of TiO₂ and ZnO, 2.5 eV. Three changes of channel on silica were 0.95 eV off, against 0.57. Six conduction edges by internal photoemission were from 0.4 eV too low to 1.4 eV too high. These figures are from before hydrogen was tethered to the anions in the melt. The channel's gap, which the barrier for electrons subtracts, is unchecked, as are the density, the permittivity and the bonds.", "properties": {}}, "caveats": ["The barriers rest on the dipoles of the film's faces, which the potential and the assumed amount of hydrogen set, and the standard errors leave that out. The potential feels no long-range field, and nothing keeps a film unpolarised. So a stack's barriers are for the film's middle, between faces whose own can differ by 2 eV. An insulator that is grown on a sheet may meet it quite differently, and its screening of the sheet's gap isn't included.", "A stack has a gap if r²SCAN gives it over 0.3 eV at its one k-point. The others are averaged in, and the mean is unsound if they are the majority.", "By our own rule, a cell is partly crystallised if its cations' strongest Bragg peak is over half a perfect crystal's. Glassy ones have 0.15 to 0.4 of it, and some lie between.", "The hybrid's gaps of these glasses can miss those of real films by about 2 eV either way. Silica's is 9.9 eV against a measured 8.9 (Afanas'ev and Stesmans, 2000).", "The quick quench leaves defects in some films, such as molecules of water, or silicon with under four anions."], "against_photoemission": "This very pair wasn't compared. In the check's SiO₂ on multilayer WSe₂, the insulator's conduction edge over the channel's valence edge is 0.41 eV below one group's measured value. This design may miss by another amount.", "this_stack": {"electron_barrier_ev": 1.297, "hole_barrier_ev": 4.235, "r2scan_gap_at_one_k_point_ev": 2.238}, "mean_of_all_stacks": {"electron_barrier_ev": 1.952, "hole_barrier_ev": 3.581, "percent_with_a_gap": 100.0}, "partly_crystallised": false, "strongest_bragg_peak_of_the_cations": 0.175, "closest_pair_across_without_hydrogen": {"atoms": "Se–O", "angstrom": 2.98}, "hydrogens_on_no_anion": 0, "oxygens_with_two_or_more_hydrogens": 0, "silicons_with_under_four_anions": 0, "quench_ps": 14.4, "structure_from_learned_potential": {"lattice_angstrom": [[11.424, 0.0, 0.0], [-5.712, 9.894, 0.0], [0.0, 0.0, 26.405]], "sites_fractional": [["W", 0.14, 0.6455, 0.0552], ["Se", 0.8074, 0.3119, 0.9917], ["Se", 0.8057, 0.3105, 0.1176], ["W", 0.3065, 0.9779, 0.0548], ["Se", 0.9738, 0.645, 0.992], ["Se", 0.9738, 0.6448, 0.1183], ["W", 0.1381, 0.143, 0.0554], ["Se", 0.8076, 0.8112, 0.9916], ["Se", 0.8074, 0.8117, 0.1173], ["W", 0.3066, 0.4792, 0.055], ["Se", 0.9738, 0.1448, 0.9915], ["Se", 0.9722, 0.1441, 0.1181], ["W", 0.4726, 0.8106, 0.0543], ["Se", 0.139, 0.478, 0.9924], ["Se", 0.1396, 0.478, 0.1178], ["W", 0.475, 0.3115, 0.0546], ["Se", 0.1388, 0.9773, 0.9927], ["Se", 0.1402, 0.9776, 0.1183], ["W", 0.641, 0.6452, 0.0548], ["Se", 0.3051, 0.3108, 0.9932], ["Se", 0.3075, 0.3116, 0.1174], ["W", 0.8077, 0.978, 0.0542], ["Se", 0.4736, 0.644, 0.9918], ["Se", 0.4739, 0.6453, 0.1176], ["W", 0.64, 0.1455, 0.0542], ["Se", 0.3062, 0.8113, 0.9917], ["Se", 0.3076, 0.8119, 0.1179], ["W", 0.8081, 0.4785, 0.0553], ["Se", 0.4731, 0.1445, 0.9916], ["Se", 0.4736, 0.1451, 0.1175], ["W", 0.9735, 0.811, 0.0551], ["Se", 0.6427, 0.4791, 0.9925], ["Se", 0.6402, 0.4783, 0.1178], ["W", 0.9725, 0.3107, 0.055], ["Se", 0.6404, 0.9776, 0.9913], ["Se", 0.6399, 0.9789, 0.1161], ["O", 0.9587, 0.601, 0.8381], ["O", 0.092, 0.0844, 0.4839], ["O", 0.9513, 0.7268, 0.4165], ["O", 0.4538, 0.9235, 0.6605], ["O", 0.7098, 0.5534, 0.3724], ["O", 0.29, 0.1288, 0.9009], ["O", 0.3566, 0.3849, 0.8018], ["O", 0.2446, 0.0471, 0.4116], ["Si", 0.984, 0.2609, 0.7287], ["O", 0.5782, 0.2812, 0.5259], ["Si", 0.5017, 0.1374, 0.7879], ["Y", 0.7865, 0.6185, 0.6546], ["Y", 0.6219, 0.6792, 0.3838], ["Y", 0.5264, 0.6495, 0.5084], ["O", 0.5616, 0.8562, 0.3841], ["O", 0.4834, 0.4362, 0.8969], ["O", 0.9231, 0.419, 0.2306], ["Y", 0.9376, 0.0567, 0.8135], ["O", 0.605, 0.2485, 0.3975], ["Y", 0.5733, 0.976, 0.5829], ["O", 0.8294, 0.2799, 0.449], ["O", 0.1037, 0.4944, 0.5974], ["Y", 0.0074, 0.5012, 0.6809], ["O", 0.9291, 0.8699, 0.7643], ["O", 0.9643, 0.2615, 0.5195], ["Si", 0.3208, 0.4438, 0.3971], ["Y", 0.4176, 0.8365, 0.8155], ["Y", 0.0699, 0.4498, 0.837], ["Si", 0.4696, 0.8716, 0.3403], ["O", 0.3651, 0.2348, 0.5743], ["O", 0.1873, 0.3292, 0.2318], ["Y", 0.9957, 0.5901, 0.5338], ["Si", 0.1974, 0.6016, 0.3461], ["O", 0.9882, 0.327, 0.3168], ["O", 0.4458, 0.1518, 0.7332], ["Si", 0.4574, 0.3161, 0.5244], ["O", 0.6605, 0.7072, 0.2982], ["O", 0.8264, 0.0742, 0.3948], ["O", 0.1764, 0.3414, 0.4204], ["O", 0.3641, 0.2462, 0.4747], ["O", 0.1649, 0.0844, 0.817], ["Si", 0.8538, 0.9915, 0.3513], ["Si", 0.0987, 0.7378, 0.8315], ["O", 0.197, 0.7358, 0.6779], ["O", 0.2804, 0.5179, 0.3499], ["O", 0.8472, 0.3436, 0.8359], ["O", 0.7209, 0.7016, 0.4637], ["O", 0.1824, 0.9204, 0.615], ["O", 0.0471, 0.4169, 0.751], ["O", 0.3455, 0.6468, 0.6442], ["Y", 0.614, 0.0679, 0.4217], ["Si", 0.6633, 0.3102, 0.5789], ["O", 0.8131, 0.3388, 0.5554], ["O", 0.8894, 0.0285, 0.5683], ["Si", 0.3057, 0.8863, 0.5054], ["O", 0.8811, 0.4986, 0.3182], ["O", 0.8303, 0.8484, 0.3701], ["O", 0.0217, 0.0747, 0.3385], ["O", 0.585, 0.2847, 0.8117], ["O", 0.3692, 0.0281, 0.8246], ["O", 0.5889, 0.1721, 0.6125], ["O", 0.3762, 0.8911, 0.5574], ["O", 0.4976, 0.7448, 0.857], ["Y", 0.04, 0.9532, 0.5591], ["O", 0.7216, 0.9602, 0.6437], ["Si", 0.7588, 0.7601, 0.7616], ["O", 0.9457, 0.7589, 0.5176], ["O", 0.7755, 0.9772, 0.2983], ["O", 0.4339, 0.5615, 0.4318], ["O", 0.7138, 0.6357, 0.8018], ["O", 0.0883, 0.2073, 0.7311], ["Si", 0.3578, 0.7684, 0.6802], ["O", 0.418, 0.7708, 0.7354], ["O", 0.9883, 0.9074, 0.2642], ["Y", 0.9954, 0.1907, 0.4461], ["O", 0.1319, 0.5761, 0.29], ["O", 0.2396, 0.9903, 0.5101], ["O", 0.368, 0.3568, 0.3626], ["O", 0.1856, 0.0111, 0.7147], ["O", 0.8255, 0.9641, 0.8779], ["O", 0.3553, 0.2716, 0.6675], ["O", 0.6368, 0.8207, 0.5631], ["Si", 0.8542, 0.6845, 0.4667], ["O", 0.2585, 0.3984, 0.6073], ["Y", 0.7749, 0.4671, 0.7943], ["Y", 0.5082, 0.5732, 0.8361], ["O", 0.48, 0.0169, 0.3481], ["O", 0.5706, 0.0429, 0.7819], ["Si", 0.9739, 0.4461, 0.2896], ["O", 0.8302, 0.5299, 0.4776], ["Si", 0.1032, 0.7839, 0.6455], ["Si", 0.7724, 0.8965, 0.5985], ["Y", 0.1654, 0.2979, 0.3074], ["Si", 0.2666, 0.547, 0.5956], ["O", 0.1166, 0.8006, 0.7745], ["Y", 0.2528, 0.2926, 0.8744], ["Y", 0.8695, 0.6979, 0.3256], ["O", 0.0962, 0.586, 0.3909], ["O", 0.243, 0.124, 0.3004], ["O", 0.1384, 0.8666, 0.869], ["Y", 0.4133, 0.1847, 0.3613], ["Y", 0.6578, 0.9741, 0.722], ["O", 0.9939, 0.6498, 0.6149], ["Si", 0.8146, 0.2426, 0.5084], ["O", 0.5121, 0.8345, 0.2861], ["Y", 0.8011, 0.434, 0.399], ["O", 0.0939, 0.8647, 0.3363], ["O", 0.6761, 0.8369, 0.214], ["Y", 0.3827, 0.0852, 0.6563], ["O", 0.6928, 0.4419, 0.6084], ["O", 0.3386, 0.6082, 0.5439], ["O", 0.7103, 0.867, 0.7757], ["O", 0.2101, 0.6897, 0.8356], ["O", 0.6842, 0.093, 0.5123], ["O", 0.2669, 0.4969, 0.8793], ["Si", 0.2395, 0.0267, 0.8549], ["Si", 0.0643, 0.879, 0.7385], ["O", 0.8452, 0.8096, 0.6095], ["Si", 0.0987, 0.9943, 0.3107], ["Si", 0.2822, 0.2703, 0.616], ["Y", 0.0102, 0.2424, 0.5981], ["Si", 0.234, 0.0943, 0.4678], ["O", 0.9466, 0.2853, 0.6702], ["Y", 0.1698, 0.8067, 0.4064], ["O", 0.8391, 0.5021, 0.7135], ["Y", 0.2805, 0.2246, 0.7475], ["O", 0.0563, 0.2559, 0.8473], ["O", 0.1297, 0.1459, 0.6097], ["O", 0.7038, 0.6963, 0.7072], ["Si", 0.6532, 0.8334, 0.2748], ["O", 0.397, 0.9327, 0.4547], ["O", 0.5066, 0.4698, 0.5319], ["O", 0.8464, 0.1447, 0.7547], ["O", 0.1725, 0.7401, 0.4926], ["O", 0.308, 0.7643, 0.3499], ["O", 0.9985, 0.7802, 0.6886], ["H", 0.199, 0.3836, 0.2026], ["H", 0.6629, 0.902, 0.1953], ["H", 0.9459, 0.9487, 0.2454], ["H", 0.9784, 0.3994, 0.2087], ["H", 0.5184, 0.3751, 0.8945], ["H", 0.7311, 0.896, 0.8786], ["H", 0.3213, 0.5901, 0.89], ["H", 0.7907, 0.247, 0.8345]]}, "structure_after_r2scan": {"lattice_angstrom": [[11.424, 0.0, 0.0], [-5.712, 9.894, 0.0], [0.0, 0.0, 26.405]], "sites_fractional": [["W", 0.1322, 0.6359, 0.054], ["Se", 0.8002, 0.3025, 0.9906], ["Se", 0.7984, 0.3006, 0.1174], ["W", 0.2996, 0.9694, 0.0535], ["Se", 0.9659, 0.6348, 0.9905], ["Se", 0.9666, 0.6357, 0.1178], ["W", 0.1302, 0.1338, 0.0544], ["Se", 0.7992, 0.8009, 0.99], ["Se", 0.8001, 0.8015, 0.1165], ["W", 0.2993, 0.4707, 0.0542], ["Se", 0.966, 0.1352, 0.9901], ["Se", 0.964, 0.1333, 0.1177], ["W", 0.4651, 0.8009, 0.0533], ["Se", 0.1306, 0.4681, 0.9912], ["Se", 0.1319, 0.4691, 0.1174], ["W", 0.4667, 0.3017, 0.0537], ["Se", 0.1309, 0.9678, 0.991], ["Se", 0.1325, 0.9678, 0.1173], ["W", 0.6324, 0.6352, 0.0538], ["Se", 0.297, 0.3022, 0.9924], ["Se", 0.2993, 0.3023, 0.1169], ["W", 0.8001, 0.9681, 0.0531], ["Se", 0.4659, 0.6348, 0.9903], ["Se", 0.4664, 0.6362, 0.1173], ["W", 0.6323, 0.1364, 0.0534], ["Se", 0.2988, 0.802, 0.9901], ["Se", 0.2998, 0.8028, 0.1168], ["W", 0.8011, 0.4687, 0.0546], ["Se", 0.4663, 0.1358, 0.99], ["Se", 0.4658, 0.1353, 0.117], ["W", 0.9657, 0.8009, 0.0538], ["Se", 0.6358, 0.469, 0.9916], ["Se", 0.6329, 0.4687, 0.1173], ["W", 0.9651, 0.3005, 0.0543], ["Se", 0.6326, 0.9686, 0.9901], ["Se", 0.6323, 0.9693, 0.1153], ["O", 0.9588, 0.606, 0.8369], ["O", 0.095, 0.0909, 0.4828], ["O", 0.956, 0.7319, 0.4167], ["O", 0.457, 0.9268, 0.6606], ["O", 0.7154, 0.556, 0.3723], ["O", 0.2883, 0.1318, 0.9003], ["O", 0.3576, 0.3878, 0.8013], ["O", 0.2505, 0.0553, 0.4107], ["Si", 0.9866, 0.266, 0.7272], ["O", 0.5813, 0.2855, 0.5264], ["Si", 0.5017, 0.1402, 0.7873], ["Y", 0.7872, 0.6243, 0.6542], ["Y", 0.6257, 0.6796, 0.384], ["Y", 0.5311, 0.6538, 0.509], ["O", 0.561, 0.8551, 0.3858], ["O", 0.4817, 0.439, 0.8969], ["O", 0.9247, 0.389, 0.2362], ["Y", 0.9363, 0.0585, 0.8145], ["O", 0.609, 0.2508, 0.3969], ["Y", 0.5764, 0.9805, 0.5834], ["O", 0.8321, 0.2825, 0.4492], ["O", 0.1069, 0.4994, 0.5974], ["Y", 0.0046, 0.5051, 0.6808], ["O", 0.9295, 0.8733, 0.764], ["O", 0.9698, 0.267, 0.5188], ["Si", 0.3289, 0.446, 0.3977], ["Y", 0.4212, 0.8417, 0.8172], ["Y", 0.0702, 0.4535, 0.8364], ["Si", 0.4703, 0.8706, 0.3415], ["O", 0.3667, 0.2376, 0.5744], ["O", 0.1495, 0.3153, 0.2341], ["Y", 0.0014, 0.5943, 0.534], ["Si", 0.1993, 0.6014, 0.3485], ["O", 0.994, 0.3294, 0.3277], ["O", 0.446, 0.1524, 0.7322], ["Si", 0.4605, 0.3206, 0.5251], ["O", 0.6647, 0.7085, 0.2987], ["O", 0.8246, 0.0717, 0.3959], ["O", 0.1854, 0.3388, 0.42], ["O", 0.3683, 0.2529, 0.4749], ["O", 0.164, 0.0869, 0.8159], ["Si", 0.8542, 0.9916, 0.352], ["Si", 0.0998, 0.7419, 0.8305], ["O", 0.1991, 0.7409, 0.6774], ["O", 0.2869, 0.5225, 0.3522], ["O", 0.8476, 0.347, 0.8342], ["O", 0.7246, 0.7031, 0.4638], ["O", 0.1833, 0.9237, 0.6141], ["O", 0.0463, 0.4209, 0.7502], ["O", 0.3479, 0.6504, 0.6452], ["Y", 0.6168, 0.0706, 0.4218], ["Si", 0.6672, 0.3139, 0.5792], ["O", 0.8161, 0.3392, 0.5561], ["O", 0.8923, 0.0339, 0.5675], ["Si", 0.3095, 0.8937, 0.5055], ["O", 0.8829, 0.4964, 0.3182], ["O", 0.8329, 0.8491, 0.3704], ["O", 0.0223, 0.0765, 0.3398], ["O", 0.5842, 0.2881, 0.8106], ["O", 0.3689, 0.0323, 0.8238], ["O", 0.5916, 0.1761, 0.6128], ["O", 0.3798, 0.9014, 0.5579], ["O", 0.503, 0.7518, 0.8576], ["Y", 0.0435, 0.9595, 0.5582], ["O", 0.7277, 0.9687, 0.6436], ["Si", 0.7589, 0.7649, 0.7612], ["O", 0.9501, 0.7632, 0.5178], ["O", 0.7753, 0.9772, 0.2993], ["O", 0.4404, 0.5618, 0.4331], ["O", 0.7117, 0.6391, 0.8007], ["O", 0.0968, 0.22, 0.726], ["Si", 0.3592, 0.7723, 0.681], ["O", 0.418, 0.7749, 0.7364], ["O", 0.9899, 0.9112, 0.2647], ["Y", 0.9976, 0.1972, 0.4443], ["O", 0.1324, 0.5705, 0.2927], ["O", 0.2414, 0.9959, 0.5087], ["O", 0.3791, 0.3645, 0.3616], ["O", 0.1852, 0.015, 0.7135], ["O", 0.8256, 0.9653, 0.8781], ["O", 0.3584, 0.2754, 0.6672], ["O", 0.6404, 0.8258, 0.5636], ["Si", 0.8592, 0.6882, 0.467], ["O", 0.2618, 0.4035, 0.6074], ["Y", 0.7737, 0.4716, 0.7945], ["Y", 0.507, 0.5766, 0.8368], ["O", 0.4818, 0.0169, 0.3482], ["O", 0.5734, 0.0481, 0.7821], ["Si", 0.9761, 0.4386, 0.2938], ["O", 0.8358, 0.5339, 0.4776], ["Si", 0.1043, 0.7879, 0.6451], ["Si", 0.7768, 0.9032, 0.5986], ["Y", 0.169, 0.299, 0.3101], ["Si", 0.2697, 0.5519, 0.5962], ["O", 0.1179, 0.8049, 0.7734], ["Y", 0.2535, 0.296, 0.874], ["Y", 0.8724, 0.6988, 0.3247], ["O", 0.0994, 0.5889, 0.3935], ["O", 0.2434, 0.1294, 0.301], ["O", 0.1378, 0.87, 0.8679], ["Y", 0.4198, 0.1881, 0.3594], ["Y", 0.6602, 0.9786, 0.7221], ["O", 0.9951, 0.6535, 0.6146], ["Si", 0.8186, 0.2448, 0.5086], ["O", 0.5128, 0.8316, 0.2878], ["Y", 0.8051, 0.4359, 0.399], ["O", 0.0967, 0.8685, 0.3362], ["O", 0.6762, 0.8375, 0.2144], ["Y", 0.383, 0.0878, 0.6557], ["O", 0.6993, 0.4472, 0.6081], ["O", 0.344, 0.6146, 0.5448], ["O", 0.7115, 0.8721, 0.776], ["O", 0.2109, 0.6934, 0.8345], ["O", 0.688, 0.0952, 0.5124], ["O", 0.271, 0.5022, 0.8769], ["Si", 0.2387, 0.0299, 0.8542], ["Si", 0.0647, 0.883, 0.7378], ["O", 0.85, 0.8165, 0.6094], ["Si", 0.0999, 0.9979, 0.311], ["Si", 0.2846, 0.2748, 0.616], ["Y", 0.0115, 0.2469, 0.5983], ["Si", 0.2376, 0.1019, 0.4668], ["O", 0.9436, 0.2902, 0.6695], ["Y", 0.173, 0.8122, 0.4065], ["O", 0.8384, 0.5088, 0.7137], ["Y", 0.2822, 0.2289, 0.7472], ["O", 0.0577, 0.2603, 0.8452], ["O", 0.1321, 0.151, 0.6093], ["O", 0.7055, 0.7047, 0.7061], ["Si", 0.6546, 0.8332, 0.2751], ["O", 0.4015, 0.9399, 0.4549], ["O", 0.5102, 0.4744, 0.5338], ["O", 0.8521, 0.1465, 0.7538], ["O", 0.1778, 0.7463, 0.493], ["O", 0.3081, 0.765, 0.3506], ["O", 0.999, 0.7834, 0.688], ["H", 0.1988, 0.3267, 0.2033], ["H", 0.6593, 0.8999, 0.1953], ["H", 0.9502, 0.9519, 0.244], ["H", 0.9754, 0.3519, 0.2203], ["H", 0.5187, 0.3794, 0.8973], ["H", 0.7306, 0.8988, 0.8804], ["H", 0.3189, 0.5904, 0.8925], ["H", 0.7893, 0.2506, 0.8341]]}, "definitions": "The barrier for holes is the channel's valence edge less the insulator's, and that for electrons is the insulator's conduction edge less the channel's. By our own rule, the glass's valence edge passes over one filled level for every 20 anions, which in oxides usually puts it 0.2 to 0.7 eV under the highest, and with nitrogen can put it further. Its conduction edge passes over up to as many empty levels that are spread over fewer than ten atoms.", "run_times": ["r²SCAN and HSE06 on the channel in our DFT code, 2 runs (3 to 12 atoms): 24 to 45 s each on 16 vCPUs (AMD EPYC, Intel Xeon).", "melt, quench and vibrations of the glass with PET-MAD, 6 runs (110 atoms): 1,613 to 2,934 s each on 4 vCPUs (AMD EPYC).", "r²SCAN relaxation of the glass in our DFT code, 6 runs (110 atoms): 93 to 789 s each on 16 vCPUs (AMD EPYC, Intel Xeon).", "levels of the glass in our DFT code, once with HSE06 and twice with dielectric-dependent PBE0, 6 runs (110 atoms): 239 to 396 s each on 16 vCPUs (AMD EPYC, Intel Xeon).", "melt and quench of the film with PET-MAD, 16 runs (144 atoms): 1,553 to 2,821 s each on 4 vCPUs (AMD EPYC).", "relaxation of the sheet on the film with PET-MAD and D3, 16 runs (180 atoms): 412 to 850 s each on 4 vCPUs (AMD EPYC).", "r²SCAN+rVV10 relaxation of the stack in our DFT code, 16 runs (180 atoms): 55 to 160 s each on 16 vCPUs (AMD EPYC, Intel Xeon)."]}